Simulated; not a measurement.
{"formula": "VCr2PtN", "space_group": "P4/mmm", "property": "relaxed structure and formation energy", "method": {"name": "r²SCAN", "program": "dft", "known_error": "On magnetic metals in our tests, it missed measured formation enthalpies by 0.08 eV per atom and volumes by 2% on average. Its competing phases and elements may have used any of our builds. Put on one zero, their energies agreed within 0.13 meV per atom in nine of ten, but about one magnetic run in fifty ended in another state."}, "notes": ["A learned potential took the relaxation's first steps, and DFT finished it. No distortion of lower symmetry was looked for, except any that an order of spins or orbitals brings, so the crystal may be unstable against one.", "The values with spin–orbit coupling rest on a further run, with no atom moved and the spins started along c. All the others leave it out.", "The hull is built from a list of measured and predicted phases of these elements, in the same method. Most of those were relaxed by a learned potential and then loosely by DFT, which in a few left the potential's cell as it was.", "In our tests the cohesive energies of 22 transition metals missed by 0.4 eV per atom on average, and a compound carries its elements' errors in proportion.", "The states at the Fermi level are averaged over about 0.1 eV.", "Our list of phases has no other structure of this formula, so none was compared.", "r²SCAN can give a metal moments that are too large, or that the real one lacks, and can choose the wrong order.", "r²SCAN puts the magnetic metals Cr, Fe and Co too low in energy beside many of their compounds, so this crystal's energy above the hull may be too high."], "values": {"formation_energy_eV_per_atom": -0.651, "energy_above_hull_meV_per_atom": 81, "cohesive_energy_eV_per_atom": 5.07, "band_gap_eV": 0.0, "states_at_fermi_level_per_eV_per_atom": 0.56, "unenhanced_sommerfeld_coefficient_mJ_per_K2_per_mol_of_atoms": 1.32, "density_g_per_cm3": 10.03, "volume_Å3_per_atom": 12.05, "magnetic_order": "antiferromagnetic", "kind_of_order_is_decided_in_this_method": true, "net_moment_μB_per_formula_unit": 0.0, "formation_energy_with_spin_orbit_eV_per_atom": -0.65, "band_gap_with_spin_orbit_eV": 0.0, "states_at_fermi_level_with_spin_orbit_per_eV_per_atom": 0.54, "dimensions_of_bonding": 3, "is_polar": false, "nearest_neighbours_Å": {"Cr–N": 1.96, "V–N": 1.96, "V–Pt": 2.77}, "neighbours": {"V": "2 N at 1.96 Å (180° apart), 4 Pt at 2.77 Å and 8 Cr at 2.77 Å", "Cr": "2 N at 1.96 Å (180° apart), 4 Cr at 2.77 Å, 4 V at 2.77 Å and 4 Pt at 2.77 Å", "Pt": "4 V at 2.77 Å and 8 Cr at 2.77 Å [cuboctahedron]", "N": "4 Cr at 1.96 Å and 2 V at 1.96 Å [NCr₄V₂ octahedron]"}, "shortest_distances_of_other_pairs_Å": {"V–V": 3.92, "Pt–Pt": 3.92}, "lowest_mixture_of_other_formulas": [{"formula": "CrPt", "space_group": "P4/mmm", "share_of_atoms": 0.4, "formation_energy_eV_per_atom": -0.477, "structure_is_from": "the Materials Project"}, {"formula": "VN", "space_group": "P-6m2", "share_of_atoms": 0.4, "formation_energy_eV_per_atom": -1.355, "structure_is_from": "the Materials Project"}, {"formula": "Cr", "share_of_atoms": 0.2}], "energy_above_that_mixture_meV_per_atom": 81}, "structure": {"cell": {"a": 3.918, "c": 3.924}, "sites": [["V", "1a", 0, 0, 0], ["Cr", "2e", 0, 0.5, 0.5], ["Pt", "1c", 0.5, 0.5, 0], ["N", "1b", 0, 0, 0.5]], "relaxed_in": "r²SCAN", "before_relaxation": {"source": "a calculated one from the Open Quantum Materials Database", "space_group": "P4/mmm", "cell": {"a": 3.859, "c": 3.913}, "sites": [["V", "1a", 0, 0, 0], ["Cr", "2e", 0, 0.5, 0.5], ["Pt", "1c", 0.5, 0.5, 0], ["N", "1b", 0, 0, 0.5]]}}, "notes_on_the_results": {"notes": ["The formation energy is relative to bcc V, antiferromagnetic bcc Cr, fcc Pt and N₂ molecules."]}, "run_times": {"relaxation_and_ground_state": ["The learned potential PET-OMat, first guess at the structure, which DFT may not use (5 atoms): 14 s on 4 vCPUs (AMD EPYC).", "r²SCAN single point (5 atoms, 150 k-points, spin-polarised): 36 s on 4 vCPUs (Intel Xeon).", "r²SCAN relaxation (5 atoms, 640 k-points, spin-polarised, 8 steps): 34 s on 4 vCPUs (Intel Xeon).", "r²SCAN relaxation, 4 runs (spin-polarised): from 9 s (5 atoms, 1,296 k-points, 6 steps) to 17 s (5 atoms, 588 k-points, 6 steps) on 16 vCPUs, summing to 47 s.", "r²SCAN single point, 12 runs: from 6 s (5 atoms, 490 k-points, spin-polarised, light settings) to 76 s (5 atoms, 1,458 k-points, spin-polarised) on 4 vCPUs (Intel Xeon), summing to 3.8 min.", "r²SCAN single point (10 atoms, 288 k-points, spin-polarised, light settings): 8 s on 16 vCPUs (Intel Xeon).", "r²SCAN single point with band energies (5 atoms, 1,458 k-points, bands at 569 k-points, spin-polarised): 8 s on 16 vCPUs (AMD EPYC).", "r²SCAN single point with density of states (5 atoms, 384 k-points, 3,072-point k-mesh for the density of states, spin-polarised): 21 s on 16 vCPUs (Intel Xeon).", "r²SCAN+SOC single point with density of states (5 atoms, 384 k-points, 3,072-point k-mesh for the density of states): 27 s on 16 vCPUs (Intel Xeon).", "Together these used 50 vCPU-minutes."]}}